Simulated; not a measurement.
{"formula": "UPdGa", "space_group": "P-62m", "property": "surface energy and work function", "of": {"face": "(1 0 -1 0)", "terminations": ["half a plane of Ga, with Pd at 0.56 Å beneath it as cut", "half a plane of Ga, with UPdGa at 1.47 Å beneath it as cut"]}, "method": {"name": "r²SCAN on a slab", "program": "dft", "known_error": "In our r²SCAN tests on four faces of Fe and Ni, work functions were 0.25 to 1.0 eV too low, and Fe's mean surface energy matched measurement; other magnets' are untested."}, "notes": ["The slab was started in the crystal's magnetic order, and no other was tried at the face.", "Its f electrons can settle in other orbitals than the crystal's, which isn't checked directly. In our tests that moved a metal's surface energy by about 0.1 J/m², and made an oxide's far too high.", "The surface stress is rough: in our test on one face of a metal, it went from 0.8 to 1.9 N/m with the mesh and the thickness.", "The moments are sizes, for each element's outermost atoms, however deep those lie. Each is within a sphere whose radius is about 0.4 of its atom's shortest bond, so a change in that bond at the face changes the value by that alone.", "The cut leaves half of one plane on each side, and a face that ends in a whole plane can have very different values.", "The slab's two sides differ, so its energy and stress are their means, and any pair of numbers is in the order of the terminations.", "The slab is bare and stoichiometric. A learned potential (PET-OMat) chose its cut and starting positions, from which r²SCAN relaxed it, with its middle held. A reconstruction may have been missed, and no other thickness was tried.", "The values leave out spin–orbit coupling.", "The remaining notes are on the crystal's structure and ground state.", "A real form can lie above another if it is made at high pressure or temperature. DFT can also misrank two forms, as r²SCAN puts rutile above anatase, and hcp Co above bcc.", "A partly filled 5f shell has several states in r²SCAN, and a calculation can end in one that is up to 0.1 eV per atom above the lowest, with another gap and another ranking of the magnetic orders. In our tests, r²SCAN's volumes for metals with moments on uranium ran from 4% too small to 7% too large.", "DFT can miss strong correlation in the 5f bands of uranium, so the real states at the Fermi level may be quite different.", "r²SCAN can give a metal moments that are too large, or that the real one lacks, and can choose the wrong order."], "caution": "Some of these results are doubtful; see the notes after them.", "structure": {"cell": {"a": 7.096, "c": 4.112}, "sites": [["U", "3f", 0.4217, 0, 0], ["Pd", "1a", 0, 0, 0], ["Pd", "2d", "1/3", "2/3", 0.5], ["Ga", "3g", 0.7624, 0, 0.5]], "relaxed_in": "r²SCAN", "starting_structure": "a calculated one from the Materials Project", "slab": {"atoms": 72, "thickness_A": 12.3, "surface_cell": {"a": 8.2, "b": 14.23, "gamma": 89.8}}}, "values": {"mean_surface_energy_J_per_m2": 1.38, "work_function_eV": [3.95, 3.66], "mean_tensile_surface_stress_averaged_over_directions_N_per_m": 0.7, "outer_atoms_move_out_from_slab_middle_A": [{"Ga": -0.13}, {"Ga": -0.33}], "moment_within_spheres_of_topmost_atoms_μB": [{"U": 2.55}, {"U": 2.61}], "their_moment_within_spheres_in_the_crystal_μB": [{"U": 2.34}, {"U": 2.34}]}, "ground_state": {"method": "r²SCAN", "program": "dft", "energy_above_hull_meV_per_atom": 28, "magnetic_order": "antiferromagnetic"}, "notes_on_the_results": {"notes": ["The final run, on a finer mesh than the relaxation's, leaves forces of up to 0.09 eV/Å, so the moves are rough.", "The cut breaks 17.1 U–Ga (3.17 to 3.32 Å), 10.3 Pd–Ga (2.65 to 2.76 Å), 10.3 U–Pd (2.95 to 2.98 Å), 6.9 U–U (3.67 to 3.69 Å) and 3.4 Ga–Ga (2.93 Å) bonds per nm², for the two new faces together.", "Another cut of this face gives 1.35 J/m², as the mean of its two sides.", "Another cut of this face gives 1.57 J/m².", "The remaining notes are on the crystal's structure and ground state.", "The crystal lies 28 meV per atom above another structure of this formula, one from Alexandria in space group P6_3/mmc.", "The ground state's moments on uranium are the spins alone, without the orbital moments that spin–orbit coupling brings. The real moments on uranium, and their order, may be quite different, and in many such metals they vanish.", "In its magnetic order, a distortion shifts atoms by up to 0.03 Å, which is averaged out in the structure that is given."]}, "run_times": {"this_property": ["The learned potential PET-OMat, first guess at the structure, which DFT may not use (18 atoms): 13 s on 4 vCPUs (AMD EPYC).", "The learned potential PET-OMat, screening and relaxations of candidate slabs, 3 runs (at most 96 atoms): from 39 s (1 face) to 2.5 min (9 faces) on 16 vCPUs (AMD EPYC), summing to 4.9 min.", "r²SCAN relaxation in a fixed cell, 4 runs (spin-polarised, cell with vacuum): from 3.5 min (36 atoms, 25 k-points, 5 steps) to 22 min (36 atoms, 25 k-points, 20 steps) on 16 vCPUs (AMD EPYC), summing to 49 min.", "r²SCAN relaxation in a fixed cell (72 atoms, 15 k-points, spin-polarised, cell with vacuum, 8 steps): 31 min on 32 vCPUs (Intel Xeon).", "r²SCAN single point, 6 runs (spin-polarised): from 3.2 min (36 atoms, 49 k-points, cell with vacuum) to 15 min (18 atoms, 640 k-points) on 16 vCPUs, summing to 48 min.", "r²SCAN single point, 3 runs (spin-polarised): from 12 min (54 atoms, 40 k-points, cell with vacuum) to 68 min (36 atoms, 308 k-points) on 32 vCPUs (Intel Xeon), summing to 1.7 h.", "Together these used 98 vCPU-hours.", "These runs were for 5 cuts of its faces together."]}}